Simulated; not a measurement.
{"subject": "a clean grain boundary", "material": "Al2O3 (corundum)", "boundary": "(01-12) twin boundary", "method": "Plane-wave PAW DFT in our DFT code, at 0 K, without vibrations or spin–orbit coupling. The cell is a periodic bicrystal of 100 atoms, with two equivalent boundaries about 17 Å apart. r²SCAN relaxed its atoms (to 0.01 eV/Å, from a shaken start in place of the program's test for saddles) and its third vector, with the other two held at r²SCAN's bulk lattice. The boundary's energy is the bicrystal's excess over the perfect crystal, on the same k-points in the plane. The work of separation is the energy to part one boundary into two faces in the same repeat, so it has no plastic work and no larger reconstruction. The faces are as the cut leaves them, and may keep part of the boundary. r²SCAN relaxed the faces on a coarser mesh, and their energy is on the bicrystal's. The values in HSE06 and PBEsol are single points on r²SCAN's structures, scaled evenly to each method's own bulk volume. The bicrystal's mesh has 16 k-points (12 in HSE06), a Gaussian smearing of 0.01 eV is extrapolated to none, and the smooth cutoff's middle is 540 eV in r²SCAN, 510 eV in HSE06 and 510 eV in PBEsol. The search for lower electronic states was on for these energies.", "search": "Potentials only proposed the structures. 1,008 trials, many with annealing, varied the grains' slide and the boundary's number of atoms, in repeats of up to 5 coincidence cells, at the crystal's own composition. Most ran on the learned potential NEP89, and the learned potential PET-MAD ranked the best. The first two searches, which were independent, ended on the same energy. No other form came close on the potential, and r²SCAN relaxed this one. The cut is the weakest that the potential found among 19 flat and wavy ones.", "lab_check": "Too few measurements could be compared to pass or fail our energies of oxides' boundaries. The mean error of r²SCAN was 0.83 J/m² for 2 loosely measured polycrystals, MgO and Al₂O₃ (45% of their size). Two or three ordered boundaries stood for each.", "our_tests": "These are of samples from all our crystals. Of 62 boundaries searched again, about three times as long and from other seeds, 4 fell by 3 to 5% in energy and no other by over 1%. In 30, grains 1.7 times as thick changed the energy by 1.3% on average (at most 6.5%), and the excess volume by 0.03 Å (10% of its mean). Relaxing 13 again, with no symmetry and the program's own tolerances and test for saddles, left 12 within 0.5%, while one grain of the other transformed. On six, VASP's r²SCAN was within 3% of our DFT code's in the work of separation, and in the energy within 4%, or 0.003 J/m² for a twin of 0.02.", "doubts": ["Its work of separation is an upper bound, as a larger repeat or a further search may find a weaker cut."], "geometry": {"relation": "The upper grain is the lower one turned by 180° about the boundary's normal.", "disorientation_deg": 86, "lower_grain's_directions": {"x": "[2-1-10]", "y": "[01-1-1]"}, "r²SCAN_lattice_constants_A": [4.759, 4.759, 12.995], "space_group": "R-3c", "in_series": ["twins by 180° about the boundary's normal"]}, "boundary_energy_J_m2": {"r²SCAN": 0.719, "HSE06": 0.726, "PBEsol": 0.625}, "work_of_separation_J_m2": {"r²SCAN": 3.14, "HSE06": 2.88, "PBEsol": 3.02}, "agreement": "The methods agree on the sign of the boundary's energy, and span 14% of r²SCAN's value. The methods agree on the sign of the work of separation, and span 8% of r²SCAN's value.", "r²SCAN_form": {"about": "A bond joins unlike atoms within 2.46 Å, so any between like atoms go uncounted. An atom is disturbed if its nearest shells, of twelve or more atoms, lie, as a root mean square, over a tenth of the shortest bond from their places in either grain. A hole's radius is the distance from its middle to the nearest nucleus. Counts are for one boundary.", "excess_volume_A3_per_A2": -0.01, "repeat_in_coincidence_cells": 1, "repeat's_area_A2": 24.4, "the_boundary's_plane_is": "a glide plane", "disturbed_atoms_per_nm2": 49.1, "net_bonds_missing_per_nm2": 0.0, "bonds_cut_in_separation_per_nm2": 16.4, "shortest_distances_A": {"bicrystal": {"Al–Al": 2.65, "Al–O": 1.85, "O–O": 2.49}, "bulk": {"Al–Al": 2.65, "Al–O": 1.86, "O–O": 2.53}}, "roomiest_hole's_radius_A": {"bicrystal": 1.93, "bulk": 1.93}}, "r²SCAN_sites": {"about": "The 3 most disturbed of the boundary's unlike sites, and then the bulk's.", "columns": ["element", "height_over_the_boundary_A", "in_each_repeat", "bonds", "shortest_bond_A", "mean_bond_A", "voronoi_volume_A3", "bader_charge_e"], "rows": [["Al", 1.0, 4, 6, 1.86, 1.94, 7.5, 2.59], ["O", 0.65, 4, 4, 1.86, 1.95, 9.3, -1.73], ["O", 1.75, 4, 4, 1.85, 1.91, 9.1, -1.73], ["Al", "bulk", null, 6, 1.86, 1.91, 7.2, 2.6], ["O", "bulk", null, 4, 1.86, 1.91, 9.4, -1.73]]}, "band_edges_eV": {"about": "The bicrystal's levels are of its sampled k-points alone, which can miss their extremes by tenths of an eV, and a level within about 0.05 eV of an edge can't be told from it. The grains' edges are the perfect crystal's, aligned by the potentials at the atoms in their middles, and where the grains differ, the edge nearer to midgap is taken, and their offset alone narrows the cell's gap. A level beyond its edge, or a gap wider than the crystal's, comes from that sampling or the thin grains, and means only that no level was found in the gap there.", "r²SCAN": {"gap": 6.85, "the_perfect_crystal's_gap": 7.15, "highest_filled_level_over_the_valence_edge": 0.05, "lowest_empty_level_over_the_conduction_edge": -0.25}, "HSE06": {"gap": 7.86, "the_perfect_crystal's_gap": 8.16, "highest_filled_level_over_the_valence_edge": 0.04, "lowest_empty_level_over_the_conduction_edge": -0.26}, "PBEsol": {"gap": 5.75, "the_perfect_crystal's_gap": 6.04, "highest_filled_level_over_the_valence_edge": 0.06, "lowest_empty_level_over_the_conduction_edge": -0.22}}, "r²SCAN_structure": {"about": "The relaxed bicrystal, in Cartesian Å. One boundary lies at z = 17.39, and the other at about 0.", "cell": [[4.759, 0.0, 0.0], [0.0, 5.13, 0.0], [0.0, 0.0, 34.782]], "atoms": ["O 0.50 3.77 0.65", "O 4.26 1.21 0.65", "Al 3.55 3.13 1.00", "Al 1.21 0.56 1.00", "O 2.63 4.59 1.75", "O 2.13 2.02 1.75", "Al 1.19 3.45 2.45", "Al 3.57 0.88 2.45", "O 0.46 0.10 2.79", "O 4.30 2.66 2.79", "O 2.84 0.97 4.15", "O 1.92 3.53 4.15", "Al 1.19 0.19 4.50", "Al 3.57 2.76 4.50", "O 0.27 1.64 5.21", "O 4.49 4.20 5.21", "Al 1.19 3.09 5.92", "Al 3.57 0.52 5.92", "O 1.92 4.88 6.28", "O 2.84 2.32 6.28", "O 4.30 0.61 7.63", "O 0.46 3.17 7.63", "Al 1.19 4.97 7.99", "Al 3.57 2.40 7.99", "O 2.11 1.28 8.70", "O 2.65 3.85 8.70", "Al 3.57 0.16 9.40", "Al 1.19 2.73 9.40", "O 0.46 4.52 9.76", "O 4.30 1.96 9.76", "O 2.84 0.25 11.11", "O 1.92 2.81 11.11", "Al 3.57 2.04 11.47", "Al 1.19 4.61 11.47", "O 4.49 3.49 12.18", "O 0.27 0.93 12.18", "Al 3.57 4.94 12.89", "Al 1.19 2.37 12.89", "O 1.92 4.16 13.24", "O 2.84 1.60 13.24", "O 4.30 5.03 14.60", "O 0.46 2.47 14.60", "Al 3.57 1.68 14.94", "Al 1.19 4.25 14.94", "O 2.13 0.54 15.64", "O 2.63 3.11 15.64", "Al 1.21 2.00 16.39", "Al 3.55 4.57 16.39", "O 4.26 1.36 16.74", "O 0.50 3.92 16.74", "O 1.88 1.36 18.04", "O 2.88 3.92 18.04", "Al 1.17 4.57 18.39", "Al 3.59 2.00 18.39", "O 0.25 3.11 19.14", "O 4.51 0.54 19.14", "Al 1.19 1.68 19.84", "Al 3.57 4.25 19.84", "O 2.84 2.47 20.18", "O 1.92 5.03 20.18", "O 0.46 1.60 21.54", "O 4.30 4.16 21.54", "Al 1.19 4.94 21.89", "Al 3.57 2.37 21.89", "O 2.65 0.93 22.60", "O 2.11 3.49 22.60", "Al 1.19 2.04 23.32", "Al 3.57 4.61 23.32", "O 4.30 2.81 23.67", "O 0.46 0.25 23.67", "O 1.92 1.96 25.02", "O 2.84 4.52 25.02", "Al 3.57 2.73 25.38", "Al 1.19 0.16 25.38", "O 4.49 1.28 26.09", "O 0.27 3.85 26.09", "Al 1.19 2.40 26.80", "Al 3.57 4.97 26.80", "O 2.84 3.17 27.15", "O 1.92 0.61 27.15", "O 0.46 2.32 28.50", "O 4.30 4.88 28.50", "Al 3.57 3.09 28.86", "Al 1.19 0.52 28.86", "O 2.11 4.20 29.57", "O 2.65 1.64 29.57", "Al 3.57 0.19 30.28", "Al 1.19 2.76 30.28", "O 4.30 3.53 30.63", "O 0.46 0.97 30.63", "O 1.92 2.66 31.99", "O 2.84 0.10 31.99", "Al 3.57 3.45 32.33", "Al 1.19 0.88 32.33", "O 4.51 2.02 33.03", "O 0.25 4.59 33.03", "Al 3.59 0.56 33.78", "Al 1.17 3.13 33.78", "O 2.88 3.77 34.13", "O 1.88 1.21 34.13"]}, "run_times": ["search for the boundary's low forms, on the learned potential NEP89 (in LAMMPS) and the learned potential PET-MAD, 2 runs: 1,186 to 1,277 s each on 16 vCPUs (AMD EPYC).", "r²SCAN relaxation of the bulk, in our DFT code (10 atoms): 10 s on 16 vCPUs (AMD EPYC).", "r²SCAN relaxation of one form of the boundary, with single points of it and of the perfect crystal, in our DFT code (100 atoms): 38 s on 16 vCPUs (AMD EPYC).", "choice of the supercell (400 atoms): 2 s on 16 vCPUs (AMD EPYC).", "r²SCAN relaxation of the boundary's supercell, in our DFT code, 2 runs (400 atoms): 16 to 34 s each on 32 vCPUs (AMD EPYC).", "search for the weakest cut, on the learned potential PET-MAD (100 atoms): 63 s on 16 vCPUs (Intel Xeon).", "r²SCAN relaxation and single point of the cleaved cell, in our DFT code (100 atoms): 72 s on 16 vCPUs (AMD EPYC).", "r²SCAN single points of the bicrystal and the perfect crystal, in our DFT code (100 atoms): 62 s on 16 vCPUs (AMD EPYC).", "HSE06 relaxation of the bulk, in our DFT code (10 atoms): 80 s on 16 vCPUs (AMD EPYC).", "HSE06 single points of the bicrystal and the perfect crystal, in our DFT code (100 atoms): 35 s on one H200.", "HSE06 single point of the cleaved cell, in our DFT code (100 atoms): 28 s on one H200.", "PBEsol relaxation of the bulk, in our DFT code (10 atoms): 12 s on 16 vCPUs (AMD EPYC).", "PBEsol single points of the bicrystal and the perfect crystal, in our DFT code (100 atoms): 39 s on 16 vCPUs (AMD EPYC).", "PBEsol single point of the cleaved cell, in our DFT code (100 atoms): 38 s on 16 vCPUs (AMD EPYC)."]}